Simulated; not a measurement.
{"formula": "MgCdTe2", "space_group": "Cm", "property": "spin–orbit splittings at the band edges", "method": {"name": "r²SCAN with spin–orbit coupling", "program": "dft", "known_error": "In our tests on 11 semiconductors with no atom heavier than tellurium, r²SCAN's split-off energies were typically 5% under the measured ones (in Carrier and Wei, arXiv:cond-mat/0403409), while its gaps are usually too narrow, and its spin splittings have had only one test against measurement (Sakano et al., arXiv:1205.3005)."}, "notes": ["The bands, and so the gap, were made self-consistent with spin–orbit coupling, with no atom moved.", "The remaining notes are on the crystal's structure and ground state.", "The gap in r²SCAN+rVV10 is typically 20 to 30% too narrow, by our tests.", "With spin–orbit coupling a gap in r²SCAN+rVV10 is usually too narrow, so it needn't be nearer the real one than the gap without."], "values": {"r²SCAN_gap_without_the_coupling_eV": 2.09, "r²SCAN_gap_with_the_coupling_eV": 1.85, "valence_top_at": "Γ", "conduction_bottom_at": "Γ", "valence_spin_splitting_meV": 0, "valence_spin_splitting_coefficient_α_eV_Å": 0.12, "conduction_spin_splitting_meV": 0, "conduction_spin_splitting_coefficient_α_eV_Å": 0.08}, "structure": {"cell": {"a": 15.197, "b": 4.586, "c": 7.92, "beta": 100.07}, "sites": [["Mg", "2a", 0, 0, 0], ["Mg", "2a", 0.2507, 0, 0.7508], ["Cd", "2a", 0.5011, 0, 0.5003], ["Cd", "2a", 0.7504, 0, 0.2471], ["Te", "2a", 0.065, 0, 0.6922], ["Te", "2a", 0.3123, 0, 0.4398], ["Te", "2a", 0.5613, 0, 0.1826], ["Te", "2a", 0.814, 0, 0.9322]], "relaxed_in": "r²SCAN+rVV10", "starting_structure": "a calculated one from the Alexandria database"}, "ground_state": {"method": "r²SCAN+rVV10", "program": "dft", "energy_above_hull_meV_per_atom": 2, "magnetic_order": "none"}, "notes_on_the_results": {"notes": ["Without the coupling, the valence edge at Γ has three levels within 38 meV. With it, the second pair of levels there lies 21 meV lower than the first, and the third 608 meV lower. The closest fit to one threefold level has a split-off energy of 597 meV. That doesn't count as a value, since without the coupling another level lies 568 meV lower, and the coupling here may be strong enough to mingle the two.", "Without the coupling, the conduction edge isn't a threefold level that lies clear of the other bands, so it gets no split-off energy.", "Spins at the valence edge: the band's two branches lie within 1 meV of each other. Near Γ they part by 2αk, with a linear coefficient α of 0.12 eV Å along [0 1 0] and next to nothing across it. The spins keep mostly to one axis, roughly along [2 0 3]. Their component along it makes up 100% of their squared length, with each direction of k weighted by its splitting squared. By the same measure, Rashba's pattern makes up 52%.", "Spins at the conduction edge: the band's two branches lie within 1 meV of each other. Near Γ they part by 2αk, with a linear coefficient α of 0.08 eV Å along [0 1 0] and next to nothing across it. The spins keep mostly to one axis, along [3 0 −1]. Their component along it makes up 90% of their squared length, with each direction of k weighted by its splitting squared. By the same measure, Rashba's pattern makes up 78%."]}, "run_times": {"this_property": ["r²SCAN single point, 2 runs (8 atoms): 9 s (36 k-points) and 25 s (128 k-points) on 4 vCPUs.", "r²SCAN single point with band energies (8 atoms, 36 k-points, bands at 100 k-points): 13 s on 16 vCPUs (AMD EPYC).", "r²SCAN single point with band energies, 3 runs (8 atoms, 36 k-points): from 8 s (bands at 10 k-points) to 10 s (bands at 15 k-points) on 4 vCPUs (AMD EPYC), summing to 27 s.", "r²SCAN+SOC single point with band energies (8 atoms, 36 k-points, with a search for the band edges over many further k-points): 35 s on 16 vCPUs (AMD EPYC).", "Together these used 17 vCPU-minutes."]}}